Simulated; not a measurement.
{"formula": "EuScSi2O7", "space_group": "C2", "property": "magnetic ground state among collinear orders", "method": {"name": "r²SCAN", "program": "dft", "known_error": "On compounds whose moments are Eu's in our tests, it told rightly whether a magnet has a net moment or is an antiferromagnet in 40 of 65, gave a net moment to 25 of the 51 antiferromagnets, and gave moments to all 6 that have no magnetic order. Its competing phases and elements may have used any of our builds. Put on one zero, their energies agreed within 0.13 meV per atom in nine of ten, but about one magnetic run in fifty ended in another state."}, "notes": ["The moments are spins alone, and a site's is that within a sphere whose radius is about 0.4 of its atom's shortest bond.", "r²SCAN puts Eu's filled 4f levels too high, which narrows the gap of a compound of divalent Eu or closes it, and its volume can be 5% too small. It also binds trivalent Eu too weakly, by about 0.6 eV for each Eu atom beyond its usual error, in our test against measurement.", "Beside the open 4f shell of trivalent Ce, Eu or Yb, the gap in r²SCAN usually opens at the 4f levels, and was 4 to 8 times too narrow in our tests on five oxides."], "caution": "Some of these results are doubtful; see the notes after them.", "values": {"magnetic_order": "ferromagnetic", "kind_of_order_is_decided_in_this_method": false, "net_moment_μB_per_formula_unit": 6.0, "magnetisation_T": 0.51, "site_moments_μB": {"Eu": 5.93}, "list_of_orders": [{"order": "parallel spins", "energy_meV_per_magnetic_atom": 0}, {"order": "spins opposed in all of the Eu–Eu pairs at 4.66 Å and all at 5.55 Å", "energy_meV_per_magnetic_atom": 0.3}, {"order": "spins opposed in all of the Eu–Eu pairs at 4.66 Å and half at 5.55 Å", "energy_meV_per_magnetic_atom": 0.6}, {"order": "spins opposed in none of the Eu–Eu pairs at 4.66 Å and half at 5.55 Å", "energy_meV_per_magnetic_atom": 0.6}]}, "structure": {"cell": {"a": 6.797, "b": 8.773, "c": 4.661, "beta": 101.4}, "sites": [["Eu", "2a", 0, 0, 0], ["Sc", "2a", 0, 0.6098, 0], ["Si", "4c", 0.2166, 0.2927, 0.4148], ["O", "2b", 0, 0.2475, 0.5], ["O", "4c", 0.1209, 0.7967, 0.28], ["O", "4c", 0.2058, 0.4515, 0.2315], ["O", "4c", 0.2394, 0.6503, 0.788]], "relaxed_in": "r²SCAN", "starting_structure": "a calculated one from the Alexandria database"}, "ground_state": {"method": "r²SCAN", "program": "dft", "energy_above_hull_meV_per_atom": 8}, "notes_on_the_results": {"notes": ["By their coarse meshes of k-points, the list's energies can be several meV off.", "The lowest orders that were compared lie within 1 meV per magnetic atom of each other, so in this method the crystal would order only below about 10 K, if at all, unless other pairs of spins couple more strongly.", "Its Eu has a moment of about 6 μB, which marks it as trivalent, or nearly so. The real trivalent ion has no moment in its ground state, since its orbital moment, which is left out here, cancels its spin. r²SCAN also puts its one empty majority-spin 4f level at or just above the Fermi level, which closes any real gap or makes it far too narrow.", "The magnetic order is undecided, since the lowest states are too close to rank with confidence. One of them has opposed spins and no net moment, and the values are for another.", "This is the lowest state found from six collinear starts. The list's distances and energies, per Eu, are from rougher runs with fewer k-points, on the structure relaxed from parallel spins. With the full k-points, and relaxed only where that promised a gain, the best other state lies 0.3 meV per Eu higher. In the rougher runs, an opposed order at +1.0 meV per Eu has a gap in r²SCAN that is 0.14 eV wider than parallel spins'. The list leaves out further states, from +0.8 up."]}}